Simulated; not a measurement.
{"material": "amorphous Ti₉₁Si₉ oxide", "nominal_atomic_percent": {"O": 66.67, "Si": 3.0, "Ti": 30.33}, "how_its_cells_were_made": "The learned potential PET-MAD-S 1.6 cooled 6 melts of about 99 atoms (starting temperature 2600 to 3100 K) at 58 to 69 K/ps, with its pressure corrected to DFT's, to 45% of their starting temperature, and then to 300 K in a few ps. VASP, in r²SCAN+rVV10 without spin, then relaxed each glass's atoms and volume at 0 K. Springs kept the hot anions from pairing. So fast a quench leaves more disorder than a real glass has, and the composition may really crystallise or unmix.", "cell": "Number 1 of 6. One cell's values scatter about the glass's.", "atoms_in_the_cell": {"O": 66, "Si": 3, "Ti": 30}, "structure": {"method": "A learned potential's quench, last relaxed in r²SCAN+rVV10 by our DFT code.", "cubic_cell_side_angstrom": 10.336, "positions_angstrom": {"O": [[6.35, 1.58, 4.98], [2.81, 5.86, 8.99], [6.86, 3.96, 5.69], [8.77, 3.12, 7.07], [9.35, 10.33, 8.96], [0.81, 2.8, 5.44], [5.43, 6.79, 7.99], [5.79, 3.37, 0.75], [0.06, 0.54, 6.47], [7.53, 8.45, 7.86], [4.44, 0.66, 9.87], [8.44, 7.11, 2.46], [3.5, 8.86, 2.19], [9.03, 1.08, 1.32], [8.12, 6.07, 4.61], [7.14, 6.9, 10.29], [0.46, 4.87, 8.41], [2.56, 6.12, 6.43], [3.39, 2.94, 9.76], [10.19, 5.77, 6.03], [8.97, 3.7, 4.22], [3.38, 3.95, 1.85], [6.91, 4.7, 2.62], [7.91, 9.59, 2.98], [4.01, 8.55, 9.95], [4.56, 6.17, 3.4], [1.48, 8.35, 0.64], [7.91, 5.75, 7.55], [5.65, 9.94, 7.86], [9.11, 3.73, 1.44], [5.93, 8.27, 2.15], [1.87, 9.92, 8.98], [1.11, 3.8, 0.37], [6.97, 1.66, 9.69], [5.41, 2.22, 7.63], [4.62, 6.04, 0.72], [2.01, 6.23, 1.49], [0.14, 5.64, 2.85], [7.8, 4.31, 9.74], [5.07, 3.27, 3.49], [7.29, 1.97, 2.64], [3.23, 7.64, 4.64], [6.69, 9.61, 0.16], [9.36, 8.6, 0.59], [6.19, 8.07, 5.07], [2.39, 4.99, 4.12], [1.22, 2.25, 8.06], [4.43, 9.84, 4.54], [3.33, 2.04, 4.81], [4.68, 5.43, 5.78], [0.4, 8.55, 3.01], [1.8, 10.22, 4.19], [1.26, 8.53, 6.07], [3.84, 8.52, 7.12], [5.34, 4.46, 8.67], [8.95, 8.67, 5.3], [7.89, 0.86, 7.26], [9.51, 1.13, 3.96], [0.79, 2.89, 2.81], [4.79, 0.74, 2.19], [1.32, 0.71, 1.31], [0.28, 7.68, 8.42], [9.8, 6.11, 0.34], [3.05, 3.71, 7.25], [9.62, 2.46, 9.67], [3.01, 0.52, 6.86]], "Si": [[10.23, 2.64, 4.15], [8.39, 0.76, 2.78], [3.43, 5.99, 4.85]], "Ti": [[3.16, 6.92, 0.14], [2.34, 2.26, 6.34], [0.23, 2.16, 1.0], [5.91, 8.31, 7.02], [4.72, 1.32, 3.96], [8.71, 5.3, 2.95], [7.39, 10.08, 8.7], [9.69, 1.58, 7.85], [4.97, 4.76, 2.02], [0.23, 7.22, 1.62], [2.01, 3.68, 8.92], [1.77, 9.61, 2.37], [4.89, 9.77, 0.92], [1.82, 4.59, 2.45], [6.75, 5.7, 8.96], [4.14, 5.41, 7.5], [7.85, 7.94, 4.19], [3.61, 9.91, 8.51], [0.93, 6.37, 7.28], [6.76, 3.33, 3.94], [2.96, 9.3, 5.69], [8.6, 4.84, 6.18], [0.34, 9.06, 9.51], [6.86, 2.28, 6.65], [9.69, 4.53, 9.93], [0.19, 9.65, 5.17], [4.74, 8.13, 3.51], [7.61, 8.21, 1.04], [7.59, 2.76, 0.66], [5.14, 2.54, 9.48]]}}, "density": {"method": "The volume that VASP's r²SCAN+rVV10 gave after the learned potential's quench.", "known_error": "It was 4% from the measured density (root mean square) in 45 oxide glasses and dense films.", "g_per_cm3": 3.87}, "thermal_conductivity": {"method": "Calculated by the harmonic theory of Allen and Feldman, in r²SCAN+rVV10 without spin, by our plane-wave PAW DFT code. That relaxed the cell's atoms again at its volume, to 0.003 eV/Å, and found its force constants by perturbation theory, at 500 eV and Γ. They were interpolated to 4×4×4 wavevectors, with the long-ranged forces of the Born charges. A mode's diffusivity sums its couplings to the others by the heat flux, and we gave that sum's delta function a Gaussian's standard deviation of 1.3 meV, which is four spacings of the lower half of the modes. The modes have Bose–Einstein statistics, and the structure is frozen at every temperature. Anharmonicity, the long free paths of sound waves, any electrons' heat and a film's interfaces are left out.", "known_error": "It usually reads low, and it failed its check on films. For about 55 bulk oxide glasses at room temperature, it gave a median 0.8 of the measured value, and 0.65 to 1.1 for eight in ten. About a quarter of those were measured as diffusivities, which we multiplied by our own heat capacities. For 19 oxide and nitride films the median was 0.8 too, but that range was 0.5 to 1.6, and it predicted the changes between one laboratory's films no better than assuming none. In–Zn and In–Ga–Zn oxides read 0.45 to 0.75, and no oxide of Hf or Zr could be checked. Other temperatures are nearly unchecked, and the cold values can be much lower still, as Si₃N₄'s was at 100 K.", "at_300_k_w_per_m_k": 1.22, "along_x_y_and_z_at_300_k_w_per_m_k": [1.23, 1.19, 1.26], "by_temperature_w_per_m_k": {"100 K": 0.535, "150 K": 0.797, "200 K": 0.988, "250 K": 1.13, "300 K": 1.22, "400 K": 1.35, "500 K": 1.42, "600 K": 1.47}}, "dielectric_response": {"method": "Perturbation theory in r²SCAN+rVV10 by our DFT code, on a shifted 2×2×2 mesh, with the ions' part from the harmonic modes at Γ. One soft mode can dominate that part in a cell.", "known_error": "These weren't themselves checked against measurements. In 356 oxide cells both constants were a median 2% above those of a method in VASP, whose static constant erred by about 25% against measured oxides. That one was 1.6 to 1.8 times too high for five of nine films with much La or Zr, and only 0.4 to 0.6 of the four highest measured constants, those of Nb₂O₅, SrTa₂O₆, LaLuO₃ and a bismuth borate.", "electronic_dielectric_constant": 5.43, "static_dielectric_constant": 33.2, "mean_born_charges_e": {"O": -2.62, "Si": 3.97, "Ti": 5.37}}, "run_times": ["r²SCAN+rVV10 relaxation, perturbation theory with a field and Allen–Feldman sums in our DFT code (99 atoms): 483 s on 16 vCPUs (AMD EPYC)."]}